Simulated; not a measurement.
{"formula": "BaPd", "space_group": "Cmcm", "property": "optical response and colour of a metal", "method": {"name": "r²SCAN", "program": "dft", "known_error": "In our tests on 21 metals, its reflectance near 633 nm missed the measured one by 4 percentage points in the median, but by 19 to 28 in copper, TiN and AuAl₂, and in an earlier test by 38 in VN."}, "notes": ["The spectrum is that of independent particles, without local fields or spin–orbit coupling. The free electrons' damping isn't calculated, but taken as 0.1 eV. The transitions between bands are smeared by 0.1 eV, and their lifetimes, which would smooth peaks and dips, are left out.", "A reflectance is a flat surface's at normal incidence, and the colour is that of its mirror reflection in daylight. They and ε are means over polarisations. The film is free-standing and has that mean ε, and the sunlight is AM1.5G. The sphere is far smaller than the wavelength, and a value for a range is a mean over photon energy. The dip is the lowest clear local minimum from 390 to 750 nm, and its place is only rough.", "The lowest plasmon is taken as the first energy at which ε₁ rises through zero with an ε₂ under 2, or under 5 if that zero is sharp. The strongest peak of energy loss can lie far higher.", "The remaining notes are on the crystal's structure and ground state.", "A real form can lie above another if it is made at high pressure or temperature. DFT can also misrank two forms, as r²SCAN puts rutile above anatase, and hcp Co above bcc."], "caution": "The crystal's structure or ground state is in some doubt; see the notes after the results.", "structure": {"cell": {"a": 4.426, "b": 11.828, "c": 4.68}, "sites": [["Ba", "4c", 0, 0.1376, 0.25], ["Pd", "4c", 0, 0.431, 0.25]], "relaxed_in": "r²SCAN", "starting_structure": "a calculated one from the Materials Project"}, "values": {"unscreened_plasma_energy_of_free_electrons_eV": 1.68, "least_unscreened_plasma_energy_over_polarisations_eV": 1.42, "polarisation_of_plasmon_and_onset": "along c", "lowest_plasmon_eV": 5.86, "interband_onset_eV": null, "reflectance_percent": {"450 nm": 39, "550 nm": 43, "633 nm": 42, "650 nm": 42}, "permittivity_at_633_nm": {"ε1": 3.4, "ε2": 12}, "dip_in_reflectance": {"wavelength_nm": 450, "reflectance_percent": 39}, "interband_ε2": {"0.5 eV": 30, "0.75 eV": 25, "1 eV": 25, "1.25 eV": 23, "1.5 eV": 15, "2 eV": 12, "3 eV": 12, "5 eV": 3.7}, "colour_CIELAB": {"L*": 71, "a*": 0, "b*": 4, "C*": 4}, "sunlight_absorbed_by_an_opaque_piece_percent": 53, "daylight_through_a_10_nm_film_percent": 38, "width_of_hyperbolic_range_eV": 0.0, "absorption_of_a_small_sphere_in_water_um2_per_um3": {"400 to 700 nm": 18, "700 to 1350 nm": 7.2}, "mean_interband_ε2_from_800_to_2500_nm": 23}, "ground_state": {"method": "r²SCAN", "program": "dft", "energy_above_hull_meV_per_atom": 9, "magnetic_order": "none"}, "notes_on_the_results": {"notes": ["The free electrons' plasma energy is 1.68 eV (1.4 along a, 1.5 along b and 2.1 along c). The plasmon is given for light polarised along c, where the crystal conducts best. That polarisation's ε₁ first rises through zero at 0.29 eV, but with an ε₂ of 70 that is too damped to count as a plasmon. The lowest zero that is sharp, or has little loss, is the plasmon at 5.86 eV. By axis, the lowest plasmons are: 7.98 eV (a zero at 0.19 eV is too damped) along a, 6.75 eV (a zero at 0.22 eV is too damped) along b and 5.86 eV (a zero at 0.29 eV is too damped) along c.", "Up to 8 eV, the mean ε₂ of the transitions between bands has a local peak of 13 at 3.2 eV. For light polarised along c, the ε₂ of the transitions between bands is already over 1 at 0.3 eV, the lowest energy that is looked at, so no onset is given. A clear window, in which it stays under 1 just above the plasmon, is looked for only where the plasmon lies under 5 eV.", "At 633 nm, by axis, ε is 6.5 + 10i along a, 6.3 + 11i along b and −2.6 + 14i along c. Depending on the polarisation, it reflects 37% along a, 38% along b and 52% along c, a contrast of 15 points.", "The absorption of a small sphere of it in water has no strong, clear peak between 0.5 and 5 eV, but rises to 132 μm² per μm³ by 5 eV. The sphere's plasmon needs ε₁ near −3.5 and a small ε₂.", "From 1.17 eV to 2.67 eV, ε₁ is negative for one polarisation and positive for another, and that is the widest of several such stretches. But to count as hyperbolic it has to be larger in size than ε₂ in both, and no such range is 0.05 eV wide. Within that stretch it comes nearest at 2.20 eV, where ε is 5.0 + 12i along a, 5.6 + 11i along b and −4.2 + 11i along c.", "The remaining notes are on the crystal's structure and ground state.", "The crystal lies 9 meV per atom above another structure of this formula, one from the Materials Project in space group P6_3/mmc."]}, "run_times": {"this_property": ["r²SCAN single point with independent-particle optics (4 atoms, 480 k-points, 54 empty bands): 13 min on 4 vCPUs (AMD EPYC)."]}}